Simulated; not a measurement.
{"formula": "Cu2Si", "space_group": "Cm", "property": "optical response and colour of a metal", "method": {"name": "r²SCAN", "program": "dft", "known_error": "In our tests on 21 metals, its reflectance near 633 nm missed the measured one by 4 percentage points in the median, but by 19 to 28 in copper, TiN and AuAl₂, and in an earlier test by 38 in VN."}, "notes": ["The spectrum is that of independent particles, without local fields or spin–orbit coupling. The free electrons' damping isn't calculated, but taken as 0.1 eV. The transitions between bands are smeared by 0.1 eV, and their lifetimes, which would smooth peaks and dips, are left out.", "A reflectance is a flat surface's at normal incidence, and the colour is that of its mirror reflection in daylight. They and ε are means over polarisations. The film is free-standing and has that mean ε, and the sunlight is AM1.5G. The sphere is far smaller than the wavelength, and a value for a range is a mean over photon energy.", "r²SCAN puts the filled d bands of Cu too high, so any transitions from them begin too low, in a true metal by some tenths of an eV.", "The lowest plasmon is taken as the first energy at which ε₁ rises through zero with an ε₂ under 2, or under 5 if that zero is sharp. The strongest peak of energy loss can lie far higher. Over 8 eV ε₁ often grazes zero, so the plasmon can be many eV wide, and another zero could have counted. Its energy hasn't been tested against measurement."], "caution": "The crystal's structure or ground state is in some doubt; see the notes after the results.", "values": {"unscreened_plasma_energy_of_free_electrons_eV": 5.85, "least_unscreened_plasma_energy_over_polarisations_eV": 5.68, "polarisation_of_plasmon_and_onset": "none, as they are those of the mean ε", "lowest_plasmon_eV": 17.79, "interband_onset_eV": null, "reflectance_percent": {"450 nm": 66, "550 nm": 67, "633 nm": 65, "650 nm": 64}, "permittivity_at_633_nm": {"ε1": -8.8, "ε2": 27}, "interband_ε2": {"0.5 eV": 80, "0.75 eV": 73, "1 eV": 51, "1.25 eV": 41, "1.5 eV": 30, "2 eV": 26, "3 eV": 13, "5 eV": 7.6}, "plasmonic_quality_−ε1/ε2_at_633_nm": 0.33, "colour_CIELAB": {"L*": 85, "a*": -2, "b*": 1, "C*": 2}, "sunlight_absorbed_by_an_opaque_piece_percent": 30, "daylight_through_a_10_nm_film_percent": 16, "width_of_hyperbolic_range_eV": 0.0, "absorption_of_a_small_sphere_in_water_um2_per_um3": {"400 to 700 nm": 13, "700 to 1350 nm": 3.7}, "mean_interband_ε2_from_800_to_2500_nm": 54}, "structure": {"cell": {"a": 9.198, "b": 2.671, "c": 6.014, "beta": 99.91}, "sites": [["Cu", "2a", 0, 0, 0], ["Cu", "2a", 0.0705, 0, 0.5927], ["Cu", "2a", 0.347, 0, 0.6632], ["Cu", "2a", 0.6934, 0, 0.2985], ["Si", "2a", 0.4183, 0, 0.2974], ["Si", "2a", 0.7135, 0, 0.8972]], "relaxed_in": "r²SCAN", "starting_structure": "a calculated one from the Alexandria database"}, "ground_state": {"method": "r²SCAN", "program": "dft", "energy_above_hull_meV_per_atom": 124, "magnetic_order": "none"}, "notes_on_the_results": {"notes": ["The free electrons' plasma energy is 5.85 eV (6.0 at 27° from a, 5.9 along b and 5.7 at 17° from c). With the transitions between bands, the lowest plasmon lies at 17.79 eV, where the mean ε₁ rises through zero and ε₂, with the free electrons' part, is 0.72.", "The mean ε₂ of the transitions between bands is already over 1 at 0.3 eV, the lowest energy that is looked at, so no onset is given. A clear window, in which it stays under 1 just above the plasmon, is looked for only where the plasmon lies under 5 eV.", "At 633 nm, by axis, ε is −14 + 30i at 46° from a, −13 + 27i along b and 1.3 + 24i at 36° from c. Depending on the polarisation, the reflectance runs from 56 to 69%, a contrast of 13 points.", "The absorption of a small sphere of it in water has no strong, clear peak between 0.5 and 5 eV, but rises to 65 μm² per μm³ by 5 eV. The sphere's plasmon needs ε₁ near −3.5 and a small ε₂.", "From 1.86 eV to 2.14 eV, ε₁ is negative for one polarisation and positive for another. But to count as hyperbolic it has to be larger in size than ε₂ in both, and no such range is 0.05 eV wide. Within that stretch it comes nearest at 2.00 eV, where ε is −14 + 27i along b and 1.5 + 24i at 38° from c.", "The remaining notes are on the crystal's structure and ground state.", "Another structure of this formula, one from Alexandria in space group P-62m, lies 28 meV per atom below the crystal."]}, "run_times": {"this_property": ["r²SCAN single point with independent-particle optics (6 atoms, 960 k-points, 480-point k-mesh for the optics, 67 bands, k·p interpolation between the k-points): 72 s on 4 vCPUs (Intel Xeon)."]}}